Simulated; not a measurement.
{"formula": "MnTaNbO6", "space_group": "P2_12_12", "property": "magnetic ground state among collinear orders", "method": {"name": "r²SCAN+U (U = 1.7 eV on Mn)", "program": "dft", "known_error": "On oxides and halides with a U in our tests, it told rightly whether a magnet has a net moment or is an antiferromagnet in 158 of 184, missed measured ordered moments by 0.3 μB on average, and gave an order to 10 of 11 that really have none. Its competing phases and elements may have used any of our builds. Put on one zero, their energies agreed within 0.13 meV per atom in nine of ten, but about one magnetic run in fifty ended in another state."}, "notes": ["The moments are spins alone, and a site's is that within a sphere whose radius is about 0.4 of its atom's shortest bond.", "A label such as Mn1 counts that element's sites, in the structure's order.", "The values with spin–orbit coupling rest on a further run, with no atom moved and the spins started along c. All the others leave it out.", "In our tests on oxides of divalent Mn or Ni, the gap in r²SCAN with a U was mostly too narrow, by up to 1.8 eV."], "caution": "Some of these results are doubtful; see the notes after them.", "structure": {"cell": {"a": 5.086, "b": 14.456, "c": 5.786}, "sites": [["Mn", "2a", 0, 0, 0.069], ["Mn", "2b", 0, 0.5, 0.5806], ["Ta", "4c", 0.0115, 0.3368, 0.0742], ["Nb", "4c", 0.0118, 0.1612, 0.5677], ["O", "4c", 0.1548, 0.4178, 0.8695], ["O", "4c", 0.1542, 0.0815, 0.3647], ["O", "4c", 0.1587, 0.7436, 0.3774], ["O", "4c", 0.1647, 0.7549, 0.8788], ["O", "4c", 0.1903, 0.4008, 0.351], ["O", "4c", 0.19, 0.0991, 0.8469]], "relaxed_in": "r²SCAN+U (U = 1.7 eV on Mn)", "starting_structure": "a calculated one from the Materials Project"}, "values": {"magnetic_order": "ferrimagnetic", "kind_of_order_is_decided_in_this_method": true, "net_moment_μB_per_formula_unit": 0.0, "site_moments_μB": {"Mn1": 4.22, "Mn2": -4.22}, "with_spin_orbit": {"sizes_of_spin_moments_μB": {"Mn": 4.22}}, "without_it_on_the_same_k_points": {"sizes_of_spin_moments_μB": {"Mn": 4.22}}, "list_of_orders": [{"order": "the ground state's order (spins opposed in all of the Mn1–Mn2 pairs at 3.25 Å, all at 4.54 Å, none of the Mn1–Mn1 pairs at 5.79 Å and none at 7.70 Å)", "energy_meV_per_magnetic_atom": -1.7}, {"order": "spins opposed in all of the Mn1–Mn2 pairs at 3.25 Å, all at 4.54 Å, none of the Mn1–Mn1 pairs at 5.79 Å and half at 7.70 Å", "energy_meV_per_magnetic_atom": -1.7}, {"order": "spins opposed in half of the Mn1–Mn2 pairs at 3.25 Å, half at 4.54 Å, none of the Mn1–Mn1 pairs at 5.79 Å and half at 7.70 Å", "energy_meV_per_magnetic_atom": -1.6}, {"order": "parallel spins", "energy_meV_per_magnetic_atom": 0}]}, "ground_state": {"method": "r²SCAN+U", "program": "dft", "energy_above_hull_meV_per_atom": 0}, "notes_on_the_results": {"notes": ["By their coarse meshes of k-points, the list's energies can be several meV off.", "Its opposed Mn moments are equal, as in an antiferromagnet, and it counts as ferrimagnetic only because no symmetry relates their sites. Spins are opposed in all of the Mn1–Mn2 pairs at 3.25 Å and in all at 4.54 Å.", "This is the lowest state found from 16 collinear starts. The list's distances and energies, per Mn, are from rougher runs with fewer k-points, on the structure relaxed from parallel spins. With the full k-points, and relaxed only where that promised a gain, this state lies 1.7 meV per Mn below parallel spins. Relaxing this order promised next to no gain, so its structure is the one to which the parallel start relaxed. The list leaves out further states, from −1.6 up."]}}